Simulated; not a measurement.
{"formula": "CoHf3Se6", "space_group": "R-3", "property": "electric field gradients and quadrupole couplings", "method": {"name": "r²SCAN", "program": "dft", "known_error": "In our tests on 74 crystals, none a known magnet or with a U, 83 quadrupole couplings lay typically 10% from the measured ones, but small ones can be far off, and in four salts with nearly degenerate d orbitals Fe's Mössbauer splittings were mostly 1.6 to 3 times too large."}, "notes": ["The gradients are for atoms at rest. Vzz is the tensor's principal value of largest size. A coupling is the size of eQVzz/h, for the isotope's tabulated quadrupole moment Q (Stone, IAEA, INDC(NDS)-0833, 2021). A site's number counts its element's sites in the structure's order.", "Spin–orbit coupling is left out, which can move the gradients at and beside Hf. In our tests it moved some heavy elements' by next to nothing, and Bi's in Bi₂Se₃ by over half.", "The gradients are those of the magnetic state, whose order, uneven filling of the orbitals or slight distortion can give a site a gradient or an asymmetry that the structure's symmetry forbids. Where it makes a site's atoms differ, the largest is given. An NQR line leaves out the hyperfine field of that order, which would split it.", "The remaining notes are on the crystal's structure and ground state.", "Without a U, r²SCAN can turn an insulating sulfide or selenide with moments into a metal, as r²SCAN did GaV₄S₈ in our tests, though most such metals had no gap in HSE06 either.", "r²SCAN can give a metal moments that are too large, or that the real one lacks, and can choose the wrong order.", "r²SCAN puts the magnetic metals Cr, Fe and Co too low in energy beside many of their compounds, so this crystal's energy above the hull may be too high."], "caution": "Some of these results are doubtful; see the notes after them.", "structure": {"cell": {"a": 6.459, "c": 18.339}, "sites": [["Co", "3a", 0, 0, 0], ["Hf", "3b", 0, 0, 0.5], ["Hf", "6c", 0, 0, 0.1664], ["Se", "18f", -0.0001, 0.3325, 0.4129]], "relaxed_in": "r²SCAN", "starting_structure": "a guess, made by putting other elements into a known structure and scaling its cell"}, "values": {"sites": {"Co": {"Vzz_1e21_V_per_m2": 1.19, "asymmetry": 0.06, "Vzz_axis": "along c", "isotope": "59Co", "quadrupole_coupling_size_MHz": 12.0, "highest_NQR_line_MHz": 2.58}, "Hf1": {"Vzz_1e21_V_per_m2": -7.36, "asymmetry": 0.0, "isotope": "177Hf", "quadrupole_coupling_size_MHz": 600, "highest_NQR_line_MHz": 129}, "Hf2": {"Vzz_1e21_V_per_m2": -10.0, "asymmetry": 0.01, "isotope": "177Hf", "quadrupole_coupling_size_MHz": 817, "highest_NQR_line_MHz": 175}, "Se": {"Vzz_1e21_V_per_m2": 5.95, "asymmetry": 0.31}}}, "ground_state": {"method": "r²SCAN", "program": "dft", "energy_above_hull_meV_per_atom": 89, "magnetic_order": "antiferromagnetic", "kind_of_order_is_decided_in_this_method": false}, "notes_on_the_results": {"notes": ["By Löwdin's projections, Co's d orbitals hold 7.79 electrons, and dxy + dx²−y² − (dxz + dyz)/2 − dz² is +0.06, with z along the axis of Vzz. These counts move charge from anions to cations, so they compare only between sites with like neighbours, and to about 0.03 electron. A positive imbalance makes Vzz more positive, but uneven p orbitals, which aren't counted, often outweigh it.", "At Hf1, Hf2 and Se, a coarser mesh of k-points may change the gradient by up to a quarter, or by 0.04 × 10²¹ V/m² where it is small.", "The remaining notes are on the crystal's structure and ground state.", "The magnetic order is undecided, since the lowest states are too close to rank with confidence."]}, "run_times": {"this_property": ["r²SCAN single point with electric field gradients (20 atoms, 450 k-points, spin-polarised): 5.2 min on 32 vCPUs (Intel Xeon).", "r²SCAN single point with electric field gradients (20 atoms, 224 k-points, spin-polarised): 3.8 min on 16 vCPUs (Intel Xeon).", "r²SCAN single point (20 atoms, 256 k-points, spin-polarised): 6.6 min on 16 vCPUs (Intel Xeon).", "Together these used 5.5 vCPU-hours."]}}